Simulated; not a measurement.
{"formula": "KGdW2O8", "space_group": "C2/c", "property": "Mössbauer parameters", "of": {"nucleus": "155Gd"}, "method": {"name": "r²SCAN", "program": "dft", "known_error": "In our tests its isomer shifts missed 17 measured ones by 0.02 mm/s on average, of a range of 0.7."}, "notes": ["The parameters are for atoms at rest. Velocities are for the γ ray of 86.5 keV. The coupling is eQVzz, for the ground level's tabulated quadrupole moment Q of +1270 mb (Stone, IAEA, INDC(NDS)-0833, 2021).", "The isomer shift is against a source in SmPd₃, from the density at the nucleus by a straight line that is fitted to the measured shifts of 17 sites. Thirteen of those sites are in closely related silicides, and none is in an oxide. In our tests on three metals, Vzz was 0.4 to 1.6 times the measured one.", "Spin–orbit coupling is left out, which can move the gradients at and beside Gd and W. In our tests it moved some heavy elements' by next to nothing, and Bi's in Bi₂Se₃ by over half.", "The gradients are those of the magnetic state, whose order, uneven filling of the orbitals or slight distortion can give a site a gradient or an asymmetry that the structure's symmetry forbids.", "The remaining notes are on the crystal's structure and ground state.", "A real form can lie above another if it is made at high pressure or temperature. DFT can also misrank two forms, as r²SCAN puts rutile above anatase, and hcp Co above bcc.", "In a wide-gap oxide of Ti, V, Nb, Ta, Mo or W, the gap in r²SCAN is typically 0 to 15% below the measured edge of absorption, by our tests.", "r²SCAN can choose the wrong magnetic order, or give one to a crystal that really has none."], "caution": "The crystal's structure or ground state is in some doubt; see the notes after the results.", "values": {"sites": {"Gd": {"isomer_shift_mm_per_s": 0.58, "quadrupole_coupling_mm_per_s": -2.61, "Vzz_1e21_V_per_m2": -5.92, "asymmetry": 0.55, "Vzz_axis": "at 64° to its shortest bond (to O)"}}}, "structure": {"cell": {"a": 8.372, "b": 10.141, "c": 7.587, "beta": 90.9}, "sites": [["K", "4e", 0, 0.1828, 0.25], ["Gd", "4e", 0, 0.7528, 0.25], ["W", "8f", 0.1929, 0.5004, 0.4828], ["O", "8f", -0.0043, 0.3801, 0.0195], ["O", "8f", 0.1764, 0.1238, 0.9266], ["O", "8f", 0.1728, 0.1299, 0.5662], ["O", "8f", 0.1825, 0.4351, 0.7522]], "relaxed_in": "r²SCAN", "starting_structure": "a calculated one from the Materials Project"}, "ground_state": {"method": "r²SCAN", "program": "dft", "energy_above_hull_meV_per_atom": 6, "magnetic_order": "ferromagnetic", "kind_of_order_is_decided_in_this_method": false}, "notes_on_the_results": {"notes": ["No hyperfine field is given, since in our tests at Eu and Gd its contact part was 3 to 8 times the whole measured field.", "The remaining notes are on the crystal's structure and ground state.", "The crystal lies 6 meV per atom above another structure of this formula, one built by analogy with a form of KSmW₂O₈, in space group C2/m.", "The magnetic order is undecided, since the lowest states are too close to rank with confidence."]}, "run_times": {"this_property": ["r²SCAN single point with electric field gradients (24 atoms, 128 k-points, spin-polarised): 73 s on 16 vCPUs (AMD EPYC)."]}}